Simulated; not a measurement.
{"formula": "W3Ni2N", "space_group": "P4_132", "property": "plasma frequency and Fermi velocity", "method": {"name": "r²SCAN", "program": "The DFT code and BoltzTraP2 26.3.1", "known_error": "In our tests on 28 metals, its plasma frequencies missed the measured ones by 13% in the median and were mostly too high, most of all in the magnets Fe and FeSn, at 1.7 and 2.6 times the measured."}, "notes": ["BoltzTraP2 interpolated the bands from 204 irreducible k-points. The sums over the Fermi surface are at 300 K, without spin–orbit coupling. The plasma frequency is Drude's, unscreened. All electrons are taken to have one mean free path λ, which isn't calculated. Correlations that make electrons heavier are left out."], "values": {"plasma_frequency_eV": 1.58, "rms_fermi_velocity_1e5_m_per_s": 1.83, "resistivity_times_mean_free_path_1e-16_ohm_m2": 37.9}, "structure": {"cell": {"a": 6.625}, "sites": [["W", "12d", 0.125, 0.1998, 0.4498], ["Ni", "8c", 0.0659, 0.0659, 0.0659], ["N", "4a", 0.375, 0.375, 0.375]], "relaxed_in": "r²SCAN", "starting_structure": "a calculated one from the Materials Project"}, "ground_state": {"method": "r²SCAN", "program": "dft", "energy_above_hull_meV_per_atom": 0, "magnetic_order": "none"}, "notes_on_the_results": {"notes": ["On their own k-mesh, these sums have 0.35 states per eV and atom at the Fermi level."]}, "run_times": {"this_property": ["r²SCAN single point with band energies, 7 runs (24 atoms, 256 k-points): from 16 s (bands at 19 k-points) to 98 s (bands at 320 k-points) on 16 vCPUs (AMD EPYC), summing to 7.0 min.", "BoltzTraP2, band interpolation and Boltzmann transport, 4 runs (24 atoms, 11 bands): from 3 s (19 irreducible k-points) to 4 s (204 irreducible k-points) on 4 vCPUs (Intel Xeon), summing to 13 s.", "Together these used 1.9 vCPU-hours."]}}